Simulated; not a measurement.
{"material": "amorphous SiO₂/largely crystalline HfO₂ with an oxide layer of 75% Ba and 25% Cs", "family": "dipole layers between amorphous silica and largely crystalline hafnia", "design": {"dopant": "Ba", "codopant": "Cs", "share": 25}, "added_cations_1e14_per_cm2": {"Ba": 5.44, "Cs": 1.81}, "method": "Learned potentials made this structure. NEP89 quenched the two films, and PET-MAD relaxed them, and then, with every mass set to 25 u, melted the middle of the stack at 5000 K, held it at 3200 K for 4.5 ps, cooled it to 1400 K in 9 ps and then to 100 K, and relaxed it. r²SCAN at 500 eV (PAW, Γ point, dipole correction) then relaxed it for up to 12 steps, towards 0.12 eV/Å. Atoms tagged 0 stayed where the potentials put them, and those tagged 2 moved as one body. The undoped stacks' and crystalline oxides' values were calculated beforehand in the DFT code, with the same PAW files. A threshold shift is the vacuum step of a blank, which is the same stack with a layer of HfO₂, less this stack's.", "check_against_measurements": "This method missed its check: for six elements, differences between mean shifts were 0.32 V off, where 0.25 was allowed and predicting no change gives 0.44. That supports a large change's direction, and not its size. The other quantities are unchecked. No measured shift was compared for Ba. No measured shift was compared for Cs.", "limits": "There is no silicon channel, gate metal or fixed charge, and the layer was put at the interface by hand. The potentials have no explicit long-range electrostatics. PET-MAD's energies favour large dipoles more than r²SCAN's do, so it probably exaggerates differences between layers. The slab's free faces can set its gap. The melt's height is fixed by an assumed volume for each oxide, which the added thickness mostly repeats.", "note": "This is one small glass. Its step scatters from glass to glass by 0.6 to 1.2 V, depending on the layer, so only the mean of many is a prediction. A state's shares are as the DFT code divides it among the atoms, and another division would give other shares.", "zero_of_the_shifts": "The blank only adds HfO₂ to HfO₂, which should shift nothing, yet its vacuum step lies 0.26 ± 0.05 V from that of the stack with no layer, for an unknown cause. So the zero of these shifts is unsure by about that much, and those from the blank were mostly more negative than the measured ones.", "threshold_shift_of_all_cells_V": {"mean": -1.542, "standard_error": 0.089, "cells": 127, "mean_from_the_stack_with_no_layer": -1.273}, "r2SCAN": {"vacuum_step_hafnia_less_silica_eV": 0.911, "slab_gap_eV": 3.369, "highest_filled_state_shares": {"O": 0.95, "Si": 0.0, "Hf": 0.05, "Ba": 0.0, "Cs": 0.0}, "lowest_empty_state_shares": {"O": 0.71, "Si": 0.23, "Hf": 0.0, "Ba": 0.06, "Cs": 0.0}, "threshold_shift_V": -2.856, "largest_force_left_eV_per_angstrom": 0.175, "dopants": {"Ba": {"effective_coordination_number": 5.61, "oxygen_bond_angstrom": 2.695, "share_of_its_oxygens_on_Si": 0.67, "share_of_its_oxygens_on_Hf": 0.43}, "Cs": {"effective_coordination_number": 6.31, "oxygen_bond_angstrom": 3.099, "share_of_its_oxygens_on_Si": 0.58, "share_of_its_oxygens_on_Hf": 0.67}}, "Si_O_Si_bridges": 41, "oxygens_on_one_Si": 13, "O_O_bonds": 0}, "structure_from_the_learned_potentials": {"cell_angstrom": [10.5, 10.5, 30.0], "elements": "O O O O O Si Si O Si Si Si Si O O O O O O Si O O O Si O Si Si O Si Si O O O O O O Si O O O O Si O O O O Si Si Si O O O Si Si Si O O O O O O O Si O O O Si O O Si Si O O Hf Hf O Hf Hf O Hf O O O O O Hf O O O O Hf O O Hf Hf Hf Hf Hf O Hf O O Hf Hf O O O O O O O O Hf O O Hf O Hf O O O O O Hf O O Hf O O O O O Hf O O O O Hf O Hf O O O Hf O O O O O O Ba Ba O O Ba Ba Ba Cs Ba Cs", "tags": "111000101010110100111100010011000101110011101011010100111101110001110000212121122211121111122121111122212111222222222221211111122122211121121222111111111111111", "positions_angstrom": [[7.439, 0.737, 9.787], [1.105, 8.042, 9.48], [6.373, 0.312, 17.333], [3.056, 2.138, 5.37], [9.836, 2.84, 7.663], [6.588, 8.017, 8.62], [9.193, 8.049, 11.569], [6.633, 6.939, 7.416], [2.702, 8.214, 9.385], [5.746, 5.693, 6.928], [4.548, 5.233, 13.417], [9.728, 3.36, 6.109], [9.104, 9.467, 10.662], [9.638, 4.007, 14.14], [7.892, 8.933, 8.465], [1.275, 2.415, 14.472], [4.562, 0.267, 6.538], [6.863, 2.815, 7.603], [6.184, 7.341, 11.675], [2.871, 3.747, 10.296], [5.284, 4.064, 14.163], [6.29, 7.336, 10.049], [1.737, 2.535, 6.204], [1.404, 1.349, 7.28], [3.181, 6.99, 6.783], [0.525, 6.58, 9.898], [0.522, 5.616, 8.612], [4.098, 9.515, 7.404], [7.771, 0.081, 16.49], [3.654, 0.137, 12.239], [2.936, 9.624, 8.556], [5.341, 8.984, 8.293], [10.031, 4.957, 6.234], [7.777, 9.17, 15.671], [1.696, 6.51, 6.382], [10.123, 2.536, 11.063], [3.37, 8.347, 10.82], [3.054, 8.408, 13.466], [3.284, 7.019, 8.418], [5.412, 4.876, 8.289], [0.159, 2.974, 13.528], [0.456, 1.788, 9.842], [5.47, 6.018, 12.265], [1.871, 3.975, 6.972], [3.082, 4.82, 12.754], [6.883, 3.196, 6.008], [3.35, 7.701, 14.882], [2.19, 4.571, 11.423], [3.531, 8.483, 6.281], [1.967, 7.407, 15.706], [0.426, 2.668, 5.248], [3.837, 9.082, 12.219], [5.512, 3.273, 8.403], [0.095, 1.511, 8.236], [9.575, 6.84, 10.535], [7.71, 7.606, 12.155], [1.52, 5.985, 11.014], [10.018, 8.368, 12.863], [6.562, 4.777, 5.879], [0.713, 3.642, 11.857], [6.831, 1.84, 12.155], [8.52, 10.147, 9.29], [9.449, 0.382, 8.138], [4.343, 6.039, 6.203], [8.344, 2.953, 5.401], [7.185, 2.112, 10.666], [5.834, 2.773, 9.906], [5.433, 8.661, 12.28], [0.892, 5.282, 7.074], [4.426, 1.811, 6.161], [4.299, 2.592, 7.584], [5.72, 2.302, 5.313], [7.41, 1.758, 24.322], [0.497, 3.215, 20.525], [2.157, 0.614, 24.741], [0.681, 7.807, 20.454], [3.909, 1.765, 24.321], [1.896, 10.21, 17.437], [1.909, 0.422, 19.461], [2.154, 5.868, 24.749], [0.406, 3.018, 22.743], [9.157, 8.308, 24.691], [1.206, 7.293, 18.498], [0.185, 4.2, 18.812], [3.609, 2.885, 20.189], [5.661, 0.614, 24.745], [2.281, 4.34, 21.059], [2.092, 1.768, 20.988], [2.194, 9.53, 21.071], [7.189, 3.145, 20.492], [9.054, 0.092, 17.504], [0.404, 5.543, 22.934], [3.904, 7.018, 24.319], [5.957, 0.244, 19.326], [9.157, 9.676, 23.212], [4.06, 5.76, 20.522], [7.508, 7.734, 20.642], [7.738, 3.694, 18.683], [8.928, 5.317, 18.759], [9.455, 6.773, 20.308], [9.154, 5.866, 24.752], [0.406, 1.761, 24.322], [5.658, 9.679, 23.216], [4.0, 7.608, 18.795], [5.656, 5.87, 24.748], [3.95, 10.232, 19.243], [7.224, 6.329, 19.262], [7.696, 1.201, 20.132], [7.409, 0.293, 22.924], [5.656, 3.056, 24.696], [9.157, 3.053, 24.704], [2.156, 9.682, 23.213], [2.153, 8.309, 24.685], [0.406, 8.269, 22.732], [7.407, 7.015, 24.321], [0.406, 0.296, 22.926], [9.156, 4.425, 23.23], [7.416, 3.016, 22.743], [5.653, 8.31, 24.691], [5.463, 7.131, 20.95], [3.907, 8.27, 22.733], [2.52, 7.01, 20.886], [2.544, 8.361, 17.516], [3.993, 4.539, 19.037], [10.47, 1.5, 19.547], [9.125, 10.411, 19.522], [4.202, 6.348, 14.59], [7.411, 8.265, 22.735], [3.906, 5.542, 22.936], [5.564, 4.331, 21.139], [3.91, 0.296, 22.929], [5.656, 4.43, 23.226], [2.158, 3.056, 24.696], [5.413, 2.055, 19.941], [9.106, 3.965, 21.036], [5.712, 9.666, 21.088], [0.405, 7.017, 24.318], [8.67, 5.838, 16.875], [3.991, 8.638, 20.61], [9.155, 0.609, 24.742], [9.041, 9.244, 21.154], [7.408, 5.542, 22.935], [2.154, 4.429, 23.225], [3.908, 3.018, 22.739], [2.605, 2.195, 18.584], [9.974, 1.773, 12.5], [7.386, 9.114, 19.145], [0.394, 9.494, 19.41], [8.658, 2.947, 10.505], [7.92, 10.422, 13.267], [0.186, 2.0, 16.892], [4.126, 8.551, 16.012], [8.048, 1.32, 15.47], [3.373, 1.402, 10.226], [6.302, 7.497, 17.198], [7.438, 3.784, 15.449], [2.545, 4.643, 16.746], [9.905, 7.391, 15.25], [3.947, 1.132, 15.088]]}, "structure_after_r2SCAN": {"cell_angstrom": [10.5, 10.5, 30.0], "elements": "O O O O O Si Si O Si Si Si Si O O O O O O Si O O O Si O Si Si O Si Si O O O O O O Si O O O O Si O O O O Si Si Si O O O Si Si Si O O O O O O O Si O O O Si O O Si Si O O Hf Hf O Hf Hf O Hf O O O O O Hf O O O O Hf O O Hf Hf Hf Hf Hf O Hf O O Hf Hf O O O O O O O O Hf O O Hf O Hf O O O O O Hf O O Hf O O O O O Hf O O O O Hf O Hf O O O Hf O O O O O O Ba Ba O O Ba Ba Ba Cs Ba Cs", "tags": "111000101010110100111100010011000101110011101011010100111101110001110000212121122211121111122121111122212111222222222221211111122122211121121222111111111111111", "positions_angstrom": [[7.51, 0.708, 9.896], [1.136, 8.023, 9.515], [6.251, 0.225, 17.063], [3.056, 2.138, 5.37], [9.836, 2.84, 7.663], [6.588, 8.017, 8.62], [9.241, 7.972, 11.652], [6.633, 6.939, 7.416], [2.723, 8.219, 9.384], [5.746, 5.693, 6.928], [4.586, 5.082, 13.323], [9.728, 3.36, 6.109], [9.138, 9.357, 10.654], [9.812, 3.577, 14.291], [7.892, 8.933, 8.465], [1.491, 2.042, 14.149], [4.562, 0.267, 6.538], [6.863, 2.815, 7.603], [6.242, 7.136, 11.634], [2.862, 3.661, 10.185], [5.281, 3.945, 14.138], [6.292, 7.282, 10.012], [1.737, 2.535, 6.204], [1.404, 1.349, 7.28], [3.181, 6.99, 6.783], [0.59, 6.545, 9.926], [0.522, 5.616, 8.612], [4.098, 9.515, 7.404], [7.59, -0.134, 16.205], [4.043, 0.066, 12.278], [2.936, 9.624, 8.556], [5.341, 8.984, 8.293], [10.031, 4.957, 6.234], [7.442, 8.99, 15.369], [1.696, 6.51, 6.382], [10.13, 2.531, 10.995], [3.452, 8.407, 10.767], [3.01, 8.357, 13.317], [3.284, 7.019, 8.418], [5.412, 4.876, 8.289], [0.266, 2.682, 13.438], [0.483, 1.774, 9.805], [5.526, 5.776, 12.118], [1.871, 3.975, 6.972], [3.124, 4.646, 12.672], [6.883, 3.196, 6.008], [3.333, 7.599, 14.702], [2.216, 4.462, 11.355], [3.531, 8.483, 6.281], [1.982, 7.247, 15.51], [0.426, 2.668, 5.248], [3.966, 9.006, 12.207], [5.512, 3.273, 8.403], [0.095, 1.511, 8.236], [9.682, 6.764, 10.635], [7.753, 7.41, 12.102], [1.642, 5.922, 10.966], [9.944, 8.39, 12.98], [6.562, 4.777, 5.879], [0.72, 3.59, 11.798], [6.911, 2.015, 12.175], [8.56, 10.111, 9.324], [9.449, 0.382, 8.138], [4.343, 6.039, 6.203], [8.344, 2.953, 5.401], [7.235, 2.161, 10.668], [5.853, 2.735, 9.885], [5.483, 8.406, 12.304], [0.892, 5.282, 7.074], [4.426, 1.811, 6.161], [4.299, 2.592, 7.584], [5.72, 2.302, 5.313], [7.182, 1.494, 23.98], [0.27, 2.931, 20.21], [1.929, 0.35, 24.4], [0.528, 7.54, 20.139], [3.682, 1.5, 23.98], [1.575, 9.921, 17.095], [1.638, 0.132, 19.148], [1.926, 5.604, 24.408], [0.179, 2.753, 22.401], [8.929, 8.043, 24.349], [1.151, 7.172, 18.17], [-0.003, 3.928, 18.505], [3.376, 2.612, 19.823], [5.434, 0.35, 24.403], [2.053, 4.055, 20.687], [1.858, 1.483, 20.631], [1.999, 9.238, 20.714], [6.949, 2.868, 20.136], [8.92, -0.322, 17.145], [0.177, 5.279, 22.593], [3.677, 6.754, 23.978], [5.708, -0.046, 18.99], [8.93, 9.411, 22.871], [3.886, 5.476, 20.093], [7.259, 7.478, 20.333], [7.519, 3.442, 18.326], [8.745, 5.06, 18.537], [9.282, 6.547, 19.968], [8.927, 5.602, 24.41], [0.179, 1.496, 23.981], [5.431, 9.415, 22.875], [3.923, 7.15, 18.549], [5.429, 5.606, 24.407], [3.689, 9.741, 18.742], [7.0, 6.02, 19.004], [7.446, 0.931, 19.775], [7.182, 0.028, 22.582], [5.429, 2.792, 24.355], [8.93, 2.788, 24.363], [1.928, 9.417, 22.871], [1.926, 8.045, 24.344], [0.178, 8.005, 22.391], [7.18, 6.751, 23.98], [0.178, 0.032, 22.585], [8.929, 4.161, 22.888], [7.189, 2.751, 22.402], [5.426, 8.046, 24.35], [5.27, 6.84, 20.713], [3.68, 8.006, 22.391], [2.337, 6.711, 20.571], [2.591, 8.23, 17.311], [3.774, 4.21, 18.631], [10.233, 1.225, 19.194], [8.865, 10.137, 19.194], [4.25, 6.296, 14.383], [7.184, 8.0, 22.393], [3.678, 5.278, 22.594], [5.326, 4.034, 20.766], [3.683, 0.032, 22.587], [5.429, 4.166, 22.885], [1.931, 2.791, 24.355], [5.159, 1.744, 19.591], [8.866, 3.714, 20.67], [5.472, 9.405, 20.737], [0.178, 6.753, 23.977], [8.607, 5.751, 16.697], [3.8, 8.302, 20.317], [8.928, 0.345, 24.401], [8.751, 9.01, 20.82], [7.181, 5.278, 22.594], [1.926, 4.164, 22.884], [3.681, 2.754, 22.398], [2.42, 1.841, 18.218], [9.977, 1.65, 12.342], [7.131, 8.828, 18.781], [0.128, 9.223, 19.132], [8.692, 2.992, 10.41], [7.61, 10.273, 13.058], [0.088, 1.69, 16.57], [4.115, 8.476, 15.81], [7.987, 1.094, 15.221], [3.404, 1.323, 10.347], [6.182, 7.098, 16.848], [7.46, 3.588, 15.33], [2.146, 4.508, 16.436], [9.913, 7.813, 15.726], [3.943, 1.072, 15.222]]}, "run_times": ["melt and quench of 2 cells with the learned potential PET-MAD, 64 runs (159 atoms): 1,975 to 6,452 s each on 4 vCPUs (AMD EPYC, Intel Xeon).", "r²SCAN relaxation, 127 runs (159 atoms): 155 to 1,009 s each on 16 vCPUs (AMD EPYC, Intel Xeon).", "HSE06 single point, 4 runs (159 atoms): 439 to 896 s each on 16 vCPUs (AMD EPYC, Intel Xeon).", "r²SCAN relaxation (159 atoms): 468 s on 16 vCPUs (AMD EPYC)."]}